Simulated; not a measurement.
{"step": "Hf(NH)I2* → Hf(HI)NI*", "face": "HfN(100)", "about": "Part of a network of reactions for the thermal atomic layer deposition of HfN on itself. The slab was cut from the crystal at rev-vdW-DF2's lattice (a = 4.529 Å), and is 6.9 Å thick, with its lowest 50% of atoms held and Hf and N outermost. In rev-vdW-DF2 it had the lowest surface energy of 6 endings with the film's own formula, of 6 low-index faces that aren't polar, each in its smallest cell. In rev-vdW-DF2's tests of this slab with Cl, CO and an adatom, a finer k-mesh than the energies' moved an energy of adsorption by up to 0.02 eV (1.1%), a wider cell (where the site was the same) by 0.01 eV (0.6%), and more held layers by 0.07 eV (3.0%), where the percentages are of those energies' mean size. Its low work function can bring the program's warning of density in the vacuum, but 7.5 Å more vacuum moved the energies of NH₃, NH₂ and Br by at most 0.001 eV (0.1% of their binding). Vibrations are taken on a rigid slab, so by the reduced mass the stretch of a bond to one of its N, other than H's, can be a quarter or more too low.", "method": "Plane-wave PAW DFT in our DFT code. rev-vdW-DF2 made the structures and vibrations, from starts that learned potentials proposed, and r²SCAN+rVV10, optB88-vdW and RPBE are single points on those structures. optB88-vdW is close kin to rev-vdW-DF2, so their agreement shows little, and RPBE has no dispersion, so it binds large fragments too weakly. A star marks what is adsorbed. Each fragment is alone in its cell on a clean face, where a film that grows is crowded and rough. Energies are electronic, with no zero-point energy unless they say so. The slab is Hf40N40, with its lowest 40 atoms held, in a cell of 1.03 nm² by 22.5 Å, with a dipole correction. Its k-mesh is 2×2 shifted for structures and 3×3 for energies, which are extrapolated from a Gaussian smearing of 0.2 eV. Each energy had a search for lower electronic states. rev-vdW-DF2's also tested for a magnet, and the other methods have spin only where it found one. Reactants and products are each at their lowest found, and apart, from runs that aren't among those timed here.", "search": "The learned potential PET-MAD began 36 scans and 80 guesses with the bonds half made, and refined the lowest.", "known_errors": ["Against 9 binding energies of H, O and small molecules on Ru, Rh and Ir, derived from measurements, the mean absolute error was 0.33 eV (29% of the mean size) in rev-vdW-DF2, 0.49 (43%) in r²SCAN+rVV10, 0.33 (29%) in optB88-vdW and 0.29 (25%) in RPBE. In rev-vdW-DF2, all of them were too strong. RPBE's error is mostly that of NH₃ and two alkanes, which it binds too weakly or not at all. In rev-vdW-DF2, 7 differences between them of over 0.2 eV (0.61 on average) were 25% off, and 100% had the right sign. So rev-vdW-DF2 missed our pass mark (0.2 eV and 25%, with differences under 50% off and 85% right in sign). Trends between faces are barely tested. No measured case had a halogen, a precursor or a large ligand, or was on Mo or a compound.", "In all 26 whole reactions that were checked against tabulated enthalpies (of metal halides, carbonyls and RuO₄), all four methods put the way from the gaseous precursor to the film too far uphill, by a mean 1.6 to 1.9 eV a molecule (47% to 57% of the mean size). Their spread doesn't show this error, and how it's shared among the steps is unknown.", "A random 162 steps were searched again on PET-MAD alone, about three times as hard and from another seed. In rev-vdW-DF2 its top was over 0.1 eV lower (about 14% of a typical barrier) in 24, and that much higher in 11. Only 10 of the lower ones were converged saddles that lead to the products, and those were at most 0.5 eV lower.", "As a test of the program alone, VASP made r²SCAN+rVV10 single points on the same structures for 1099 steps of smaller fragments without spin. Its barriers differed from our DFT code's by a mean 0.004 eV (0.6% of their mean size), and by at most 0.03."], "outcome": "Its barrier is unknown, which doesn't show that the step is slow. The search with the potential found no path from these reactants to these products.", "reaction_energy_eV": {"rev-vdW-DF2": 2.64, "r²SCAN+rVV10": 2.94, "optB88-vdW": 2.63, "RPBE": 2.45, "range": "0.49 eV, 18% of their mean size (0.31 eV without RPBE)", "signs": "agree"}, "run_times": ["a search for a fragment's poses with the learned potential PET-MAD (85 atoms): 386 s on 16 vCPUs (AMD EPYC).", "a search for a step's saddles with the learned potential PET-MAD (85 atoms): 829 s on 16 vCPUs (Intel Xeon)."]}